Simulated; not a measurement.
{"formula": "Zn2Sn2AsP3", "space_group": "C2", "property": "point defect", "of": {"defect": "Li on Zn's site"}, "method": {"name": "r²SCAN supercell at one k-point, searched from several starting structures in PBEsol, corrected for its size, and set against HSE06's band edges", "program": "VASP 6.6.1, with our DFT code for the band edges and the permittivity, and pydefect 0.10.1 for the correction", "known_error": "Twenty-four acceptors' levels were 0.26 eV from measured ones on average, and mostly too deep; formation energies were 0.5 eV off for Schottky and Frenkel pairs, nearly all in halides, and a like calculation of neutral oxygen vacancies was 0.8 eV off."}, "notes": ["Charges from +1 to −1 were calculated, in a supercell of 48 atoms whose images lie 10.7 Å apart. There, at one mean-value k-point, away from Γ, VASP relaxed seven defect structures with PBEsol, and then, with r²SCAN, the best at each charge that the defect held. A relaxation stops, often at its first step in the second functional, once it is predicted to gain under 4 meV more in the first or 8 meV in the second, and that gain is counted. One that runs out of steps may have up to 50 meV left. The size correction (after Kumagai and Oba) uses a static permittivity of 13.2 to 13.7 by axis.", "Only the nearest neighbours are listed, so longer bonds may be left out."], "structure": {"cell": {"a": 12.781, "b": 5.695, "c": 5.71, "beta": 116.55}, "sites": [["Zn", "4c", 0.1293, 0, 0.8695], ["Sn", "4c", 0.1256, 0.512, 0.379], ["As", "2a", 0, 0.229, 0], ["P", "2b", 0, 0.7797, 0.5], ["P", "4c", 0.2501, 0.2582, 0.7693]], "relaxed_in": "r²SCAN", "starting_structure": "a calculated one from the Open Quantum Materials Database"}, "values": {"host_band_gap_eV": 1.39, "stable_charges": [0, -1], "transition_levels": [{"charges": "0/-1", "above_valence_band_eV": 0.02, "below_conduction_band_eV": 1.37, "kind": "shallow acceptor"}], "formation_energy_with_fermi_level_at_valence_band_top_eV": {"0": 1.12, "-1": 1.14}, "formation_energy_with_fermi_level_in_mid_gap_eV": 0.44, "growth_for_these_energies": {"favours_the_defect": "most", "chemical_potentials_from_elements_at_0_K_eV": {"Li": -1.1, "Zn": -0.72}, "in_equilibrium_with": ["solid ZnSnAs₂ from the Materials Project", "solid ZnSnP₂ from the Materials Project", "solid LiP₂ (structure by analogy)", "solid LiSn₂As₂ from our own calculations"]}}, "ground_state": {"method": "r²SCAN", "program": "our DFT code", "energy_above_hull_meV_per_atom": 3, "magnetic_order": "none"}, "notes_on_the_results": {"notes": ["Aligned by the mean electrostatic potential, HSE06's valence-band top lies 0.24 eV below r²SCAN's, and its conduction-band bottom 0.16 eV above r²SCAN's, whose gap is 0.99 eV with the supercell's settings. These values leave out spin–orbit coupling, which narrows the ground state's gap by 0.04 eV. Unless it is said below, a deep level stays put while those edges move, so its depth changes by that edge's shift.", "The level (0/−1) is shallow: no deeper state of its hole was found by a search that began in PBEsol, and a hydrogen-like model with a calculated band mass of 0.31 free-electron masses binds it by roughly 0.023 eV.", "At a charge of −1, it has 3 P at 2.40 Å and 1 As at 2.47 Å, where Zn had 3 P at 2.38 Å and 1 As at 2.47 Å.", "These energies put the crystal 3 meV per atom above its competing phases of other formulas, which is within the functional's error, so it is taken as level with them, which narrows the chemical potentials' range or fixes them.", "With the Fermi level less than 0.25 eV below the conduction-band bottom its energy is below zero, so it would form until it had pushed the Fermi level back.", "The remaining notes are on the crystal's structure and ground state.", "At its size, the gap in r²SCAN is typically 20 to 40% too narrow, by our tests, and can be under half the real one."]}, "run_times": {"this_property": ["Our DFT code, r²SCAN single point (8 atoms, 48 k-points): 13 s on 4 vCPUs (Intel Xeon Platinum 8488C).", "Our DFT code, HSE06 single point with band energies (8 atoms, 75 k-points, bands at 3 k-points): 86 s on 16 vCPUs (Intel Xeon).", "Our DFT code, r²SCAN single point with band energies (8 atoms, 5×5×5 k-mesh, bands at 4 k-points): 14 s on 4 vCPUs (Intel Xeon).", "Our DFT code, r²SCAN DFPT Γ-point phonons, permittivity and Born charges with their ground state (8 atoms, 128 k-points, 9×9×9 k-mesh for the density and further k-points of its own for the field's response): 2.2 min on 16 vCPUs (AMD EPYC).", "pydefect, finite-size charge corrections, 6 runs: 2 s each on 4 vCPUs (AMD EPYC), summing to 12 s.", "Its runs, timed or not, include those on the perfect crystal, and any on an element, but not those behind its hull of competing phases."]}}